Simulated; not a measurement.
{"formula": "PtCu3Zn4", "space_group": "Pmma", "property": "electric field gradients and quadrupole couplings", "method": {"name": "r²SCAN", "program": "dft", "known_error": "These runs use's own PAW data, which differ from the ground state's."}, "notes": ["The gradients are for atoms at rest. Vzz is the tensor's principal value of largest size. A coupling is the size of eQVzz/h, for the isotope's tabulated quadrupole moment Q (Stone, IAEA, INDC(NDS)-0833, 2021). A site's number counts its element's sites in the structure's order.", "Spin–orbit coupling is left out, which can move the gradients at and beside Pt. In our tests it moved some heavy elements' by next to nothing, and Bi's in Bi₂Se₃ by over half.", "We haven't compared a gradient at Pt with measurement, so the known error doesn't cover it."], "caution": "Some of these results are doubtful; see the notes after them.", "structure": {"cell": {"a": 8.577, "b": 5.511, "c": 4.396}, "sites": [["Pt", "2a", 0, 0, 0], ["Cu", "2b", 0, 0.5, 0], ["Cu", "2e", 0.25, 0, 0.3898], ["Cu", "2f", 0.25, 0.5, 0.384], ["Zn", "4h", 0, 0.2568, 0.5], ["Zn", "4k", 0.25, 0.2568, 0.8902]], "relaxed_in": "r²SCAN", "starting_structure": "a calculated one from the Alexandria database"}, "values": {"sites": {"Pt": {"Vzz_1e21_V_per_m2": 7.77, "asymmetry": 0.28, "Vzz_axis": "at 45° to its shortest bond (to Zn)"}, "Cu1": {"Vzz_1e21_V_per_m2": -3.08, "asymmetry": 0.88, "isotope": "63Cu", "quadrupole_coupling_size_MHz": 16.4, "highest_NQR_line_MHz": 9.19}, "Cu2": {"Vzz_1e21_V_per_m2": -1.17, "asymmetry": 0.11, "isotope": "63Cu", "quadrupole_coupling_size_MHz": 6.21, "highest_NQR_line_MHz": 3.11}, "Cu3": {"Vzz_1e21_V_per_m2": null}, "Zn1": {"Vzz_1e21_V_per_m2": -2.27, "asymmetry": 0.7, "isotope": "67Zn", "quadrupole_coupling_size_MHz": 6.7, "highest_NQR_line_MHz": 1.86}, "Zn2": {"Vzz_1e21_V_per_m2": -1.86, "asymmetry": 0.79, "isotope": "67Zn", "quadrupole_coupling_size_MHz": 5.48, "highest_NQR_line_MHz": 1.5}}}, "ground_state": {"method": "r²SCAN", "program": "dft", "energy_above_hull_meV_per_atom": 21, "magnetic_order": "none"}, "notes_on_the_results": {"notes": ["In 10²¹ V/m², Vzz comes out as +0.49 (asymmetry 0.71) at Cu3. That isn't given as a value, since it changes much with the k-points.", "By Löwdin's projections in the DFT code, Pt's d orbitals hold 9.38 electrons, and dxy + dx²−y² − (dxz + dyz)/2 − dz² is −0.01, with z along the axis of Vzz. These counts move charge from anions to cations, so they compare only between sites with like neighbours, and to about 0.03 electron. A positive imbalance makes Vzz more positive, but uneven p orbitals, which aren't counted, often outweigh it.", "The gradient at Pt is what is left of large parts that cancel.", "At Cu1, Cu2, Zn1 and Zn2, a coarser mesh of k-points may change the gradient by up to a quarter, or by 0.04 × 10²¹ V/m² where it is small.", "Where the asymmetry is near 1, Vzz's sign and axis say little."]}, "run_times": {"this_property": ["r²SCAN single point with electric field gradients (16 atoms, 972 k-points): 97 s on 4 vCPUs (Intel Xeon).", "r²SCAN single point with electric field gradients on a coarser k-mesh as a check (16 atoms, 450 k-points): 84 s on 4 vCPUs (Intel Xeon).", "r²SCAN single point (16 atoms, 450 k-points): 22 s on 16 vCPUs (AMD EPYC).", "Together these used 18 vCPU-minutes."]}}